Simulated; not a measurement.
{"formula": "CuC3N3H4Cl", "space_group": "P-1", "property": "dielectric response", "method": {"name": "r²SCAN perturbation theory for the field, and r²SCAN+rVV10 finite displacements for the vibrations, at 0 K", "program": "dft", "known_error": "In our tests against measurements, in r²SCAN, electronic permittivities under 5, in transition metals' compounds, were typically 10% off (4 crystals), and static ones under 20 were 4% off (85, mostly measured at room temperature), but no tested crystal was molecular or hydrogen-bonded."}, "notes": ["Harmonic stretches of bonds to H lie several per cent above the real ones.", "Our six compounds of Cu had electronic permittivities 15 to 38% too high.", "Any group that turns in the real crystal, and would add to the static permittivity, is held here in one orientation.", "The indices and the reflectance, at normal incidence, hold well below the gap and above the vibrations, and the polarisability is by Clausius and Mossotti's relation. A single permittivity is a mean over directions, and the single index and the reflectance follow from the mean electronic permittivity. The principal indices are listed lowest first, and the birefringence is their spread.", "Tensors have x along a and y in the plane of a and b, and a Born tensor is that of the atom at its site's listed position, with a row for each direction of the field. An element's sites are numbered in the structure's order.", "The listed frequencies are harmonic, at Γ and transverse, with each degenerate set given once. Stability away from Γ wasn't calculated.", "The remaining notes are on the crystal's structure and ground state.", "r²SCAN binds monovalent Cu in halides too weakly against divalent Cu and the metal, by 0.3 to 0.5 eV for each Cu atom in our tests against measurement. So it makes the real CuCl, CuBr and CuI unstable, and halides with less Cu too stable.", "r²SCAN+rVV10 puts Cu's and Ag's filled d levels too high, so such a compound's gap is typically 0.6 to 1.1 eV too narrow, and can close."], "values": {"static_permittivity": 4.43, "electronic_permittivity": 3.26, "ionic_permittivity": 1.17, "refractive_index": 1.81, "principal_refractive_indices": [1.628, 1.825, 1.95], "birefringence": 0.323, "reflectance_below_the_gap": 0.082, "electronic_polarisability_Å3_per_formula_unit": 13.2, "static_permittivity_tensor": [[4.84, 0.05, 0.33], [0.05, 4.22, 0.15], [0.33, 0.15, 4.22]], "electronic_permittivity_tensor": [[3.63, 0.11, 0.39], [0.11, 3.34, -0.05], [0.39, -0.05, 2.82]], "born_charges_e": [{"site": "Cu", "mean": 0.65, "tensor": [[0.48, 0.07, -0.41], [-0.02, 1.01, 0.1], [-0.37, 0.05, 0.48]]}, {"site": "C1", "mean": 0.28, "tensor": [[0.47, 0.51, -0.01], [0.2, 0.34, -0.05], [0.16, 0.24, 0.02]]}, {"site": "C2", "mean": 0.23, "tensor": [[0.26, -0.49, 0.18], [-0.18, 0.19, -0.09], [0.06, -0.3, 0.24]]}, {"site": "C3", "mean": 0.35, "tensor": [[0.66, 0.02, 0.35], [0.08, 0, 0.08], [0.39, 0.03, 0.41]]}, {"site": "N1", "mean": -0.19, "tensor": [[-0.17, 0.24, 0.16], [0.32, -0.19, 0.16], [0.14, 0.21, -0.22]]}, {"site": "N2", "mean": -0.25, "tensor": [[-0.2, -0.32, 0.1], [-0.26, -0.3, -0.21], [0.11, -0.19, -0.24]]}, {"site": "N3", "mean": -0.63, "tensor": [[-1.01, -0.04, -0.36], [-0.11, -0.49, 0.05], [-0.45, -0.07, -0.4]]}, {"site": "H1", "mean": 0.23, "tensor": [[0.21, -0.09, -0.04], [-0.04, 0.18, 0.01], [-0.02, 0, 0.3]]}, {"site": "H2", "mean": 0.08, "tensor": [[0.02, -0.01, -0.07], [0, 0.19, -0.02], [-0.13, -0.01, 0.02]]}, {"site": "H3", "mean": 0.26, "tensor": [[0.31, 0.12, 0], [0.07, 0.26, 0.01], [-0.04, -0.02, 0.2]]}, {"site": "H4", "mean": 0.11, "tensor": [[0.02, 0.02, -0.13], [-0.04, 0.15, 0.03], [-0.11, 0.04, 0.15]]}, {"site": "Cl", "mean": -1.11, "tensor": [[-1.06, -0.05, 0.24], [-0.02, -1.32, -0.06], [0.25, 0.01, -0.95]]}], "infrared_active_frequencies_cm-1": [78, 100, 132, 159, 161, 188, 204, 228, 245, 361, 420, 639, 681, 698, 778, 814, 862, 973, 1008, 1096, 1187, 1195, 1223, 1341, 1365, 1420, 1466, 1491, 1548, 3039, 3122, 3222, 3259], "permittivity_that_each_adds": [0.34, 0.02, 0.02, 0.29, 0.16, 0.02, 0.23, 0.0, 0.01, 0.0, 0.0, 0.03, 0.0, 0.0, 0.0, 0.01, 0.0, 0.0, 0.0, 0.01, 0.0, 0.01, 0.0, 0.0, 0.0, 0.0, 0.0, 0.0, 0.0, 0.0, 0.0, 0.0, 0.0], "other_optical_frequencies_cm-1": [57, 65, 96, 111, 115, 121, 186, 189, 216, 235, 254, 340, 364, 637, 680, 805, 820, 866, 982, 995, 1065, 1078, 1102, 1194, 1203, 1299, 1366, 1395, 1419, 1458, 1484, 1555, 3021, 3104, 3222, 3259], "highest_polar_longitudinal_frequency_cm-1": 3260}, "structure": {"cell": {"a": 6.503, "b": 6.576, "c": 6.653, "alpha": 81.19, "beta": 66.52, "gamma": 87.49}, "sites": [["Cu", "2i", 0.0062, 0.2683, 0.4738], ["C", "2i", 0.2579, 0.8032, 0.7881], ["C", "2i", 0.3009, 0.1343, 0.7116], ["C", "2i", 0.456, 0.0472, 0.1063], ["N", "2i", 0.1222, 0.8714, 0.6906], ["N", "2i", 0.1487, 0.0843, 0.6436], ["N", "2i", 0.3739, 0.9626, 0.8023], ["H", "2i", 0.28, 0.6453, 0.8477], ["H", "2i", 0.3065, 0.9628, 0.2288], ["H", "2i", 0.3665, 0.2874, 0.6928], ["H", "2i", 0.4163, 0.2088, 0.077], ["Cl", "2i", 0.2804, 0.533, 0.2952]], "relaxed_in": "r²SCAN+rVV10", "starting_structure": "a measured one from the Crystallography Open Database"}, "ground_state": {"method": "r²SCAN+rVV10", "program": "dft", "energy_above_hull_meV_per_atom": 238, "magnetic_order": "none"}, "notes_on_the_results": {"notes": ["Light that passes straight through the layers has indices of 1.824 and 1.933, which differ by 0.109.", "For a field straight across the layers the static permittivity is 4.11. Of the 1.17 that the ions add to the mean permittivity, 0.34 comes from the vibration at 78 cm⁻¹ (kinetic energy 75% Cl and 18% Cu), 0.29 from that at 159 cm⁻¹ (33% Cu, 31% Cl, 16% C and 16% N) and 0.23 from that at 204 cm⁻¹ (57% Cl, 18% C and 11% Cu). The polar vibrations' mean frequency, weighted by what each adds and taken over inverse squares, is 118 cm⁻¹.", "The lowest optical vibration's kinetic energy is 65% Cl, 13% N and 11% Cu, and the highest one's 91% H.", "The structure's symmetry forbids piezoelectricity.", "The remaining notes are on the crystal's structure and ground state.", "Its volume ends 6% smaller than in the measured structure from which it began. The calculation leaves out thermal and zero-point expansion."]}, "run_times": {"this_property": ["r²SCAN+rVV10 finite-difference Γ-point phonons with their ground state (24 atoms, 60 k-points): 3.5 min on 16 vCPUs (AMD EPYC).", "r²SCAN DFPT permittivity and Born charges with their ground state (24 atoms, 60 k-points, further k-points of its own for the field's response): 23 s on 16 vCPUs (Intel Xeon).", "Together these used 62 vCPU-minutes."]}}